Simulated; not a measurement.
{"formula": "LaAl3Br12", "space_group": "P3_121", "property": "band gap", "method": {"name": "HSE06, without phonons or spin–orbit coupling, but for the values that name the coupling", "program": "dft"}, "notes": ["The change that spin–orbit coupling makes to the gap is from HSE06 made self-consistent with it.", "Coordinates of k are in the reciprocal axes of the conventional cell."], "structure": {"cell": {"a": 10.3, "c": 18.473}, "sites": [["La", "3a", 0.276, 0, "1/3"], ["Al", "3b", 0.8919, 0, "5/6"], ["Al", "6c", 0.3126, 0.6834, 0.6091], ["Br", "6c", 0.0314, 0.7807, 0.0645], ["Br", "6c", 0.0773, 0.876, 0.472], ["Br", "6c", 0.0809, 0.5111, 0.5527], ["Br", "6c", 0.1136, 0.4162, 0.9806], ["Br", "6c", 0.2146, 0.4958, 0.2036], ["Br", "6c", 0.2386, 0.6986, 0.3778]], "relaxed_in": "r²SCAN+rVV10", "starting_structure": "a calculated one from the Materials Project"}, "values": {"band_gap_eV": 4.86, "gap_type": "direct", "valence_top_at": "K", "conduction_bottom_at": "K", "least_direct_gap_eV": 4.86, "band_gap_with_spin_orbit_eV": 4.77, "valence_top_with_spin_orbit_at": "near k = (0.33, 0, 0.5)", "conduction_bottom_with_spin_orbit_at": "near k = (0.33, 0, 0.5)", "least_direct_gap_with_spin_orbit_eV": 4.77}, "ground_state": {"method": "r²SCAN+rVV10", "program": "dft", "energy_above_hull_meV_per_atom": 14, "band_gap_eV": 3.34, "magnetic_order": "none"}, "notes_on_the_results": {"notes": ["The conduction bands are as low at M, to within 0.01 eV."], "on_the_method": {"known_error": "In our tests on ten ionic halides to which it gave 4 to 6 eV, HSE06 was 1.1 to 2.6 eV narrower than the measured band gap."}}, "run_times": {"this_property": ["HSE06 single point with band energies (48 atoms, 4 k-points, bands at 4 k-points): 1.7 min on 32 vCPUs (AMD EPYC).", "r²SCAN+SOC single point with band energies (48 atoms, 9 k-points, with a search for the band edges over many further k-points): 64 s on 16 vCPUs (AMD EPYC).", "HSE06+SOC single point with band energies (48 atoms, 4 k-points, bands at 2 k-points): 13 min on 32 vCPUs (AMD EPYC).", "r²SCAN single point (48 atoms, 9 k-points): 45 s on 4 vCPUs (AMD EPYC).", "r²SCAN single point (48 atoms, 36 k-points): 21 s on 16 vCPUs (AMD EPYC).", "r²SCAN single point with band energies, 2 runs (48 atoms, 9 k-points): 20 s (bands at 4 k-points) and 35 s (bands at 15 k-points) on 16 vCPUs (AMD EPYC).", "Together these used 8.4 vCPU-hours."]}}